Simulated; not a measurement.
{"material": "I4/mmm WSi₂(001) on Fm-3m NiSi₂(111)", "family": "joints between two conductors", "design": {"substrate": "NiSi2", "film": "WSi2", "fit": 1}, "method": "One abrupt interface between two stoichiometric slabs in vacuum, at 0 K, with the film strained to the substrate. Indices are on the axes of each space group's standard setting. Each crystal was relaxed beforehand in r²SCAN+rVV10 in VASP. The learned potential PET-MAD ranked its faces and endings, and with D3 chose the arrangement, and but for magnetic metals and some other magnets set the film's thinning and inner displacements and each slab's far face, which DFT holds as they are. r²SCAN+rVV10 in our DFT code (PAW, 480 eV, dipole correction) relaxed up to 6 Å on each side of the interface, and the same atoms of each slab alone, for up to three pairs of endings. The values are those of the pair with the highest work of separation less the cost of its two cuts, which is the potential's less what the bare slabs gain in DFT.", "check_against_measurements": {"summary": "The works were compared with published values for 30 pairs. The 6 pairs of solid elements, whose values rest on estimated surface energies, were 0.27 J/m² off (root mean square), but the 24 of a metal on a carbide, nitride or boride, mostly measured as liquid drops and then raised by 28% (the median by which the solid metals' calculated surface energies exceed their liquids' measured surface tensions), were 1.3 J/m² too high on average, and their differences hardly beat predicting none (1.15 against 1.26 J/m²). The work functions of 41 faces, nearly all of elements, were 0.31 eV off, and 0.11 eV too low on average. Works between other compounds, and the distance, are unchecked. About a fifth of the library was added after this comparison: most of its magnets, ordered alloys and semimetals, every crystal of over 24 atoms, and those with Pr, Nd or a noble gas.", "properties": {"work of separation": {"bar": "missed, with an error in a change of 1.18 J/m², against a bar of 0.45 and 1.44 for predicting no change", "least_change_taken_as_resolved": "1.45 J/m²"}, "contact potential": {"bar": "missed, with an error in a change of 0.41 eV, against a bar of 0.30 and 0.82 for predicting no change", "least_change_taken_as_resolved": "0.45 eV"}}}, "warnings": ["Nothing tests how far the two crystals would react in time, or whether this interface could be grown. Other faces, endings or oxygen contents can give very different values."], "substrate": {"formula": "NiSi2", "space_group": "Fm-3m", "lattice_lengths_A": [5.375, 5.375, 5.375], "face": "(111)", "cells_in_the_ending": 1, "outer_planes_before_relaxing": "Si, Ni at 0.8 Å, Si at 1.6 Å", "on_the_relaxed_bare_face": "each element's outermost atom lies at a depth of 0.0 Å for Si and 0.7 Å for Ni", "bare_work_function_eV": 4.65}, "film": {"formula": "WSi2", "space_group": "I4/mmm", "lattice_lengths_A": [3.204, 3.204, 7.795], "face": "(001)", "cells_in_the_ending": 1, "outer_planes_before_relaxing": "Si, W at 1.3 Å, Si at 2.6 Å", "on_the_relaxed_bare_face": "each element's outermost atom lies at a depth of 0.0 Å for Si and 1.2 Å for W", "note": "The lattice lengths are the unstrained crystal's, and the bare levels the strained film's.", "bare_work_function_eV": 4.6}, "fit": "6 cells of WSi₂(001) on 5 of NiSi₂(111), with [010] along [1-21], in 62.5 Å² and 114 atoms; the film is strained by +2.7% and −1.1% in the plane and −0.2% along its normal", "values": {"work_of_separation_J_per_m2": 2.75, "shortest_distance_across_A": 2.27, "contact_potential_eV": -0.04}, "standard_errors": {}, "definitions": {"work_of_separation_J_per_m2": "The energy to part the interface into two relaxed slabs, with the film still strained.", "shortest_distance_across_A": "The shortest distance between an atom of the substrate and one of the film.", "contact_potential_eV": "The film's work function less the substrate's, on the bare faces that join."}, "search": ["the learned potential PET-MAD, with D3's dispersion, relaxed 32 placings, and has a work of separation of 2.73 J/m² for this one", "NiSi₂ ends, before relaxing and in one cell of its face, in Si, Ni at 0.8 Å, Si at 1.6 Å", "WSi₂ ends, before relaxing and in one cell of its face, in Si, W at 1.3 Å, Si at 2.6 Å"], "other_endings": [], "bonding": "shortest distance across 2.27 Å (Si–Si, the film's atom first); contacts within 1.17 times their covalent radii and 0.7 Å of both atoms' shortest: Si–Si 11.2 per nm² at 2.27–2.56 Å, Si–Ni 8.0 per nm² at 2.36–2.65 Å, W–Si 6.4 per nm² at 2.72–2.77 Å", "structure": {"cell_A": [[0.0, 6.582, 0.0], [-9.501, -3.291, 0.0], [0.0, 0.0, 35.84]], "symbols": "Si Ni Si Si Ni Si Si Ni Si Si Ni Si Si Ni Si Si Ni Si Si Ni Si Si Ni Si Si Ni Si Si Ni Si Si Ni Si Si Ni Si Si Ni Si Si Ni Si Si Ni Si Si Ni Si Si Ni Si Si Ni Si Si Ni Si Si Ni Si Si W Si Si W Si Si W Si Si W Si Si W Si Si W Si Si W Si Si W Si Si W Si Si W Si Si W Si Si W Si Si W Si Si W Si Si W Si Si W Si Si W Si Si W Si", "substrate_atoms": 60, "positions_from_the_learned_potential_A": [[-7.6, 2.2, 6.55], [-7.6, 0.0, 7.31], [-5.7, 1.1, 8.03], [-7.6, 0.0, 9.6], [-5.7, 1.1, 10.4], [-7.6, 2.2, 11.15], [-5.72, 1.09, 12.7], [-7.62, 2.19, 13.47], [-7.57, 0.01, 14.27], [-7.65, 2.2, 15.81], [-7.43, 0.04, 16.59], [-5.48, 1.25, 17.5], [-3.8, 2.2, 6.55], [-3.8, 0.0, 7.31], [-1.9, 1.1, 8.03], [-3.8, 0.0, 9.6], [-1.9, 1.1, 10.4], [-3.8, 2.2, 11.15], [-1.9, 1.11, 12.7], [-3.84, 2.18, 13.47], [-3.79, 0.0, 14.27], [-3.84, 2.19, 15.78], [-3.73, 0.01, 16.63], [-1.9, 1.26, 17.48], [-5.7, -1.09, 6.55], [-5.7, 3.3, 7.31], [-3.8, 4.39, 8.03], [-5.7, 3.29, 9.6], [-3.8, 4.39, 10.4], [-5.7, -1.1, 11.15], [-3.8, 4.39, 12.7], [-5.68, -1.1, 13.47], [-5.74, 3.3, 14.27], [-5.65, -1.09, 15.81], [-5.87, 3.33, 16.59], [-3.82, 4.33, 17.12], [-0.0, 2.2, 6.55], [-0.0, 0.0, 7.31], [-7.6, -2.19, 8.03], [-0.0, 0.0, 9.6], [-7.6, -2.19, 10.4], [-0.0, 2.2, 11.15], [-7.58, -2.2, 12.7], [-9.46, -1.11, 13.47], [-0.01, 0.0, 14.27], [-9.46, -1.1, 15.78], [-0.08, 0.01, 16.63], [-7.82, -2.04, 17.5], [-1.9, 5.49, 6.55], [-1.9, 3.3, 7.31], [-0.0, 4.39, 8.03], [-1.9, 3.29, 9.6], [-0.0, 4.39, 10.4], [-1.9, 5.49, 11.15], [-9.5, 1.09, 12.7], [-1.9, 5.51, 13.45], [-1.9, 3.29, 14.09], [-1.9, 5.48, 15.78], [-1.9, 3.26, 16.28], [-9.48, 1.04, 17.12], [-3.48, 3.31, 29.29], [-1.9, 1.66, 28.03], [-3.48, 3.31, 26.78], [-1.9, 1.66, 25.48], [-3.49, 3.31, 24.2], [-1.9, 1.66, 22.9], [-3.49, 3.29, 21.62], [-1.9, 1.63, 20.23], [-3.45, 3.38, 19.15], [-3.48, 0.02, 29.29], [-1.9, 4.95, 28.03], [-3.48, 0.02, 26.78], [-1.9, 4.96, 25.48], [-3.49, 0.02, 24.2], [-1.9, 4.96, 22.92], [-3.48, 0.03, 21.59], [-1.9, 4.97, 20.42], [-3.53, -0.1, 18.99], [-6.65, 3.31, 29.29], [-5.07, 1.66, 28.03], [-6.65, 3.31, 26.78], [-5.07, 1.66, 25.48], [-6.65, 3.31, 24.2], [-5.07, 1.66, 22.9], [-6.65, 3.31, 21.6], [-5.06, 1.63, 20.28], [-6.49, 3.28, 19.04], [-6.65, 0.02, 29.29], [-5.07, -1.63, 28.03], [-6.65, 0.02, 26.78], [-5.07, -1.63, 25.48], [-6.65, 0.02, 24.2], [-5.08, -1.62, 22.91], [-6.65, 0.01, 21.6], [-5.1, -1.61, 20.4], [-6.81, -0.02, 19.03], [-0.31, 0.02, 29.29], [-8.23, 1.66, 28.03], [-0.32, 0.02, 26.78], [-8.24, 1.66, 25.48], [-0.32, 0.02, 24.2], [-8.23, 1.67, 22.91], [-0.32, 0.03, 21.59], [-8.21, 1.68, 20.4], [-0.28, 6.48, 18.99], [-0.31, 3.31, 29.29], [-8.23, -1.63, 28.03], [-0.32, 3.31, 26.78], [-8.24, -1.63, 25.48], [-0.32, 3.31, 24.2], [-8.24, -1.63, 22.9], [-0.31, 3.29, 21.62], [-8.25, -1.66, 20.28], [-0.35, 3.38, 19.15]], "relaxed_positions_A": [[-7.6, 2.2, 6.55], [-7.6, 0.0, 7.31], [-5.7, 1.1, 8.03], [-7.6, 0.0, 9.6], [-5.7, 1.1, 10.4], [-7.6, 2.2, 11.15], [-5.67, 1.13, 12.72], [-7.6, 2.22, 13.47], [-7.52, 0.04, 14.31], [-7.59, 2.25, 15.79], [-7.36, 0.07, 16.62], [-5.46, 1.27, 17.53], [-3.8, 2.2, 6.55], [-3.8, 0.0, 7.31], [-1.9, 1.1, 8.03], [-3.8, 0.0, 9.6], [-1.9, 1.1, 10.4], [-3.8, 2.2, 11.15], [-1.86, 1.13, 12.72], [-3.77, 2.23, 13.53], [-3.75, 0.02, 14.31], [-3.73, 2.28, 15.86], [-3.71, 0.05, 16.63], [-1.93, 1.26, 17.52], [-5.7, -1.09, 6.55], [-5.7, 3.3, 7.31], [-3.8, 4.39, 8.03], [-5.7, 3.29, 9.6], [-3.8, 4.39, 10.4], [-5.7, -1.1, 11.15], [-3.76, 4.41, 12.7], [-5.64, -1.07, 13.46], [-5.71, 3.34, 14.29], [-5.6, -1.04, 15.79], [-5.8, 3.38, 16.58], [-3.75, 4.39, 17.2], [-0.0, 2.2, 6.55], [-0.0, 0.0, 7.31], [-7.6, -2.19, 8.03], [-0.0, 0.0, 9.6], [-7.6, -2.19, 10.4], [-0.0, 2.2, 11.15], [-7.55, -2.18, 12.7], [-9.43, -1.08, 13.48], [0.0, 0.04, 14.31], [-9.37, -1.03, 15.81], [-0.05, 0.06, 16.63], [-7.86, -1.99, 17.56], [-1.9, 5.49, 6.55], [-1.9, 3.3, 7.31], [-0.0, 4.39, 8.03], [-1.9, 3.29, 9.6], [-0.0, 4.39, 10.4], [-1.9, 5.49, 11.15], [-9.48, 1.11, 12.7], [-1.88, 5.52, 13.45], [-1.81, 3.35, 14.28], [-1.84, 5.53, 15.79], [-1.68, 3.37, 16.55], [-9.04, 1.3, 17.58], [-3.65, 3.2, 29.28], [-2.07, 1.55, 28.02], [-3.65, 3.2, 26.77], [-2.07, 1.55, 25.47], [-3.66, 3.2, 24.19], [-2.07, 1.56, 22.89], [-3.66, 3.21, 21.62], [-2.1, 1.52, 20.28], [-3.65, 3.26, 19.16], [-3.65, -0.09, 29.28], [-2.07, 4.84, 28.02], [-3.65, -0.09, 26.77], [-2.07, 4.85, 25.47], [-3.66, -0.09, 24.19], [-2.07, 4.85, 22.9], [-3.66, -0.08, 21.61], [-2.07, 4.88, 20.39], [-3.66, -0.17, 18.98], [-6.82, 3.2, 29.28], [-5.24, 1.55, 28.02], [-6.82, 3.2, 26.77], [-5.24, 1.55, 25.47], [-6.83, 3.2, 24.19], [-5.25, 1.55, 22.89], [-6.85, 3.2, 21.56], [-5.22, 1.52, 20.26], [-6.6, 3.21, 19.0], [-6.82, -0.09, 29.28], [-5.24, -1.74, 28.02], [-6.82, -0.09, 26.77], [-5.24, -1.74, 25.47], [-6.83, -0.09, 24.19], [-5.25, -1.73, 22.9], [-6.83, -0.08, 21.57], [-5.26, -1.7, 20.38], [-6.86, -0.12, 18.99], [-0.48, -0.09, 29.28], [-8.4, 1.55, 28.02], [-0.49, -0.09, 26.77], [-8.41, 1.55, 25.47], [-0.49, -0.09, 24.19], [-8.41, 1.56, 22.88], [-0.49, -0.08, 21.58], [-8.4, 1.56, 20.23], [-0.49, 6.47, 18.99], [-0.48, 3.2, 29.28], [-8.4, -1.74, 28.02], [-0.49, 3.2, 26.77], [-8.41, -1.74, 25.47], [-0.49, 3.2, 24.19], [-8.41, -1.73, 22.88], [-0.47, 3.21, 21.56], [-8.43, -1.75, 20.22], [-0.73, 3.21, 19.02]], "largest_force_eV_per_A": 0.034}, "run_times": ["structure search with the learned potential PET-MAD and D3 (114 atoms): 173 s on 16 vCPUs (AMD EPYC).", "r²SCAN+rVV10 relaxation of a slab in our DFT code, 3 runs (54 to 114 atoms): 81 to 326 s each on 16 vCPUs (Intel Xeon).", "r²SCAN+rVV10 single point of a slab in our DFT code, 3 runs (54 to 114 atoms): 89 to 264 s each on 16 vCPUs (Intel Xeon)."]}